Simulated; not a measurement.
{"material": "amorphous Zr₄₃Si₂₉Y₂₈ oxide", "nominal_atomic_percent": {"O": 65.03, "Si": 10.14, "Y": 9.79, "Zr": 15.03}, "how_its_cells_were_made": "The learned potential PET-MAD-S 1.6 cooled 6 melts of about 101 atoms (starting temperature 3900 to 4400 K) at 86 to 98 K/ps, with its pressure corrected to DFT's, to 45% of their starting temperature, and then to 300 K in a few ps. VASP, in r²SCAN+rVV10 without spin, then relaxed each glass's atoms and volume at 0 K. Springs kept the hot anions from pairing. So fast a quench leaves more disorder than a real glass has, and the composition may really crystallise or unmix.", "cell": "Number 1 of 6. One cell's values scatter about the glass's.", "atoms_in_the_cell": {"O": 65, "Si": 10, "Y": 10, "Zr": 15}, "structure": {"method": "A learned potential's quench, last relaxed in r²SCAN+rVV10 by our DFT code.", "cubic_cell_side_angstrom": 10.951, "positions_angstrom": {"O": [[5.03, 4.75, 5.91], [10.66, 3.1, 2.08], [2.51, 1.88, 10.55], [0.03, 9.98, 8.35], [4.35, 0.42, 0.83], [2.49, 4.28, 9.37], [1.97, 1.05, 2.58], [9.37, 10.72, 2.43], [10.43, 1.13, 4.16], [6.65, 9.96, 5.69], [9.98, 6.51, 3.5], [7.37, 3.97, 10.91], [5.92, 7.85, 9.95], [10.9, 7.16, 6.31], [1.69, 0.77, 5.69], [8.73, 5.99, 7.5], [4.16, 0.24, 5.77], [7.72, 6.49, 1.79], [6.57, 0.88, 10.15], [5.06, 3.27, 1.05], [2.45, 4.1, 1.77], [10.83, 5.87, 8.98], [6.24, 9.46, 1.34], [5.11, 5.56, 9.53], [4.22, 2.51, 3.69], [10.39, 4.34, 6.8], [2.38, 6.05, 4.23], [8.26, 9.73, 10.26], [0.97, 8.01, 10.0], [9.41, 1.7, 0.37], [2.95, 0.63, 8.09], [1.56, 6.75, 1.67], [2.68, 8.83, 5.28], [0.83, 2.11, 8.57], [0.5, 10.85, 0.35], [6.43, 0.82, 2.42], [5.11, 5.25, 3.38], [9.55, 8.11, 1.33], [3.27, 7.28, 10.31], [2.67, 5.39, 6.71], [4.93, 7.73, 4.53], [7.97, 3.75, 2.43], [9.2, 9.8, 5.06], [7.87, 1.38, 7.94], [9.12, 3.8, 9.17], [2.71, 9.1, 2.39], [2.76, 8.09, 7.83], [2.81, 9.88, 9.89], [0.48, 9.77, 3.52], [7.94, 7.5, 5.28], [4.55, 10.49, 3.37], [9.84, 3.99, 4.41], [10.15, 5.55, 1.12], [7.68, 5.01, 4.72], [8.34, 7.04, 9.8], [1.55, 3.57, 4.54], [8.31, 9.01, 7.44], [5.07, 6.46, 1.06], [6.63, 4.37, 7.99], [0.44, 3.67, 10.64], [7.63, 2.33, 4.7], [5.0, 2.41, 8.9], [3.38, 2.71, 6.44], [5.39, 10.27, 8.37], [5.87, 7.18, 7.05]], "Si": [[8.28, 3.62, 4.04], [7.98, 9.04, 5.82], [10.04, 10.52, 3.92], [5.3, 10.66, 1.95], [4.8, 6.8, 10.47], [3.03, 1.13, 6.54], [9.82, 4.89, 8.21], [9.34, 6.65, 2.01], [2.45, 8.39, 9.39], [1.59, 2.99, 9.72]], "Y": [[1.32, 5.74, 10.69], [0.21, 2.5, 5.74], [0.75, 4.87, 2.95], [4.2, 4.25, 7.92], [0.82, 8.83, 1.38], [10.08, 7.97, 8.5], [3.6, 7.14, 2.76], [5.88, 1.09, 4.54], [4.65, 9.06, 6.44], [7.91, 0.34, 0.91]], "Zr": [[4.43, 0.65, 9.67], [6.2, 4.65, 1.67], [0.03, 1.21, 1.94], [7.56, 8.11, 0.34], [6.05, 6.24, 5.1], [7.35, 10.57, 8.57], [3.48, 4.15, 4.74], [1.11, 0.19, 9.36], [2.53, 10.38, 3.97], [1.95, 7.03, 6.06], [9.48, 5.89, 5.47], [9.4, 3.68, 0.45], [6.87, 6.31, 8.52], [7.06, 2.82, 9.15], [3.39, 2.41, 1.76]]}}, "density": {"method": "The volume that VASP's r²SCAN+rVV10 gave after the learned potential's quench.", "known_error": "It was 4% from the measured density (root mean square) in 45 oxide glasses and dense films.", "g_per_cm3": 4.52}, "thermal_conductivity": {"method": "Calculated by the harmonic theory of Allen and Feldman, in r²SCAN+rVV10 without spin, by our plane-wave PAW DFT code. That relaxed the cell's atoms again at its volume, to 0.003 eV/Å, and found its force constants by perturbation theory, at 500 eV and Γ. They were interpolated to 4×4×4 wavevectors, with the long-ranged forces of the Born charges. A mode's diffusivity sums its couplings to the others by the heat flux, and we gave that sum's delta function a Gaussian's standard deviation of 1.2 meV, which is four spacings of the lower half of the modes. The modes have Bose–Einstein statistics, and the structure is frozen at every temperature. Anharmonicity, the long free paths of sound waves, any electrons' heat and a film's interfaces are left out.", "known_error": "It usually reads low, and it failed its check on films. For about 55 bulk oxide glasses at room temperature, it gave a median 0.8 of the measured value, and 0.65 to 1.1 for eight in ten. About a quarter of those were measured as diffusivities, which we multiplied by our own heat capacities. For 19 oxide and nitride films the median was 0.8 too, but that range was 0.5 to 1.6, and it predicted the changes between one laboratory's films no better than assuming none. In–Zn and In–Ga–Zn oxides read 0.45 to 0.75, and no oxide of Hf or Zr could be checked. Other temperatures are nearly unchecked, and the cold values can be much lower still, as Si₃N₄'s was at 100 K.", "at_300_k_w_per_m_k": 0.849, "along_x_y_and_z_at_300_k_w_per_m_k": [0.812, 0.881, 0.855], "by_temperature_w_per_m_k": {"100 K": 0.448, "150 K": 0.611, "200 K": 0.72, "250 K": 0.796, "300 K": 0.849, "400 K": 0.916, "500 K": 0.954, "600 K": 0.977}}, "dielectric_response": {"method": "Perturbation theory in r²SCAN+rVV10 by our DFT code, on a shifted 2×2×2 mesh, with the ions' part from the harmonic modes at Γ. One soft mode can dominate that part in a cell.", "known_error": "These weren't themselves checked against measurements. In 356 oxide cells both constants were a median 2% above those of a method in VASP, whose static constant erred by about 25% against measured oxides. That one was 1.6 to 1.8 times too high for five of nine films with much La or Zr, and only 0.4 to 0.6 of the four highest measured constants, those of Nb₂O₅, SrTa₂O₆, LaLuO₃ and a bismuth borate.", "electronic_dielectric_constant": 3.67, "static_dielectric_constant": 16.8, "mean_born_charges_e": {"O": -2.22, "Si": 3.35, "Y": 3.87, "Zr": 4.79}}, "run_times": ["r²SCAN+rVV10 relaxation, perturbation theory with a field and Allen–Feldman sums in our DFT code (100 atoms): 464 s on 16 vCPUs (AMD EPYC)."]}